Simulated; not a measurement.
{"formula": "VPd15Sn4", "space_group": "P4/mmm", "property": "orbital make-up of the electronic states", "method": {"name": "r²SCAN, with Löwdin's projections of the states", "program": "our DFT code", "known_error": "In our tests on 61 crystals, our DFT code and VASP agreed within 0.05 eV on a centre and 1 point on a share nine times in ten, but another choice of orbitals often changes a share by 10 to 60% of itself, and typically moves a centre by 0.1 eV, or by 0.3 for an early metal's d and 0.7 for a metal's p."}, "notes": ["Our DFT code projects the states on free atoms' orbitals, made orthogonal by Löwdin's method, and our own script averages over energy, so counts and shares are approximate.", "A shell's centre is the mean energy of the middle 80% of its filled states, over all its element's atoms, and its marks are the means around their 10% and 90% points. Its count includes its share of the bonds, so a formally empty shell has one too.", "Energies are from the Fermi level, and states are counted down to −12 eV, or −17 for V 3d, Sn 5s and Sn 5p. A shell may have gaps between its marks, so its centre is a mean and needn't be a level. Weight in a distant band can pull a mark far out, and the centre too.", "Densities of states are of both spins, and are converged to about 5%, except beside narrow peaks and in dips. Those at the Fermi level are averaged over about 0.1 eV, so beside a steep edge they take in its tail.", "The rest of the states lies in shells that aren't named, such as most elements' outer s, or in no orbital, as between the atoms. Most metals' empty p shells aren't projected on, so their neighbours' counts and shares take in part of that weight.", "These states are calculated without spin–orbit coupling, which would split Sn 5p.", "The remaining notes are on the crystal's structure and ground state.", "r²SCAN can give a metal moments that are too large, or that the real one lacks, and can choose the wrong order."], "structure": {"cell": {"a": 3.98, "c": 19.863}, "sites": [["V", "1a", 0, 0, 0], ["Pd", "1c", 0.5, 0.5, 0], ["Pd", "2e", 0, 0.5, 0.5], ["Pd", "2h", 0.5, 0.5, 0.1958], ["Pd", "2h", 0.5, 0.5, 0.3984], ["Pd", "4i", 0, 0.5, 0.0943], ["Pd", "4i", 0, 0.5, 0.2972], ["Sn", "2g", 0, 0, 0.1968], ["Sn", "2g", 0, 0, 0.399]], "relaxed_in": "r²SCAN", "starting_structure": "a calculated one from the Alexandria database"}, "values": {"filled_shells": {"V 3d": {"electrons_per_atom": 3.6, "centre_eV": -1.95, "lower_mark_eV": -4.6, "upper_mark_eV": -0.3}, "Pd 4d": {"electrons_per_atom": 9.3, "centre_eV": -2.92, "lower_mark_eV": -4.8, "upper_mark_eV": -1.1}, "Sn 5s": {"electrons_per_atom": 1.4, "centre_eV": -7.69, "lower_mark_eV": -9.7, "upper_mark_eV": -1.1}, "Sn 5p": {"electrons_per_atom": 2.4, "centre_eV": -4.4, "lower_mark_eV": -6.0, "upper_mark_eV": -1.5}}, "states_at_the_fermi_level_per_eV_per_atom": 0.21, "mean_states_per_eV_per_atom_in_ranges_from_the_fermi_level": {"−1.5 to 0 eV": 0.95, "−0.3 to 0 eV": 0.37, "0 to 0.3 eV": 0.25, "0 to 1.5 eV": 0.45}, "shares_at_the_fermi_level_percent": {"Pd 4d": 44, "V 3d": 23, "Sn 5p": 17, "Sn 5s": 2, "the rest": 14}, "states_at_the_fermi_level_per_eV_per_atom_of_its_element": {"V 3d": 0.98, "Pd 4d": 0.13, "Sn 5s": 0.023, "Sn 5p": 0.18}}, "ground_state": {"method": "r²SCAN", "program": "our DFT code", "energy_above_hull_meV_per_atom": 1, "magnetic_order": "antiferromagnetic"}, "notes_on_the_results": {"notes": ["Within 1.5 eV of the Fermi level the density of states, per eV and atom and averaged over about 0.1 eV, is highest (1.84) at the lower end of that range. Within 1.5 eV of the Fermi level it is lowest (0.21) at the Fermi level."]}, "run_times": {"this_property": ["Our DFT code, r²SCAN single point with density of states, with its SCF unconverged (40 atoms, 7×7×7 k-mesh, 12×12×12 k-mesh for the density of states, spin-polarised): 20 min on 16 vCPUs (AMD EPYC).", "Our DFT code, r²SCAN single point with density of states (40 atoms, 7×7×7 k-mesh, 12×12×12 k-mesh for the density of states, spin-polarised): 79 min on 32 vCPUs (Intel Xeon).", "Together these used 48 vCPU-hours."]}}